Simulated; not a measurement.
{"formula": "C18H20N8NiO2", "space_group": "P-1", "property": "orbital make-up of the electronic states", "method": {"name": "r²SCAN+rVV10, with Löwdin's projections of the states", "program": "our DFT code", "known_error": "In our tests on 61 crystals, our DFT code and VASP agreed within 0.05 eV on a centre and 1 point on a share nine times in ten, but another choice of orbitals often changes a share by 10 to 60% of itself, and typically moves a centre by 0.1 eV, or by 0.3 for an early metal's d and 0.7 for a metal's p."}, "notes": ["Our DFT code projects the states on free atoms' orbitals, made orthogonal by Löwdin's method, and our own script averages over energy, so counts and shares are approximate.", "A shell's centre is the mean energy of the middle 80% of its filled states, over all its element's atoms, and its marks are the means around their 10% and 90% points. Its count includes its share of the bonds, so a formally empty shell has one too.", "What a shell has below the lowest energy that is counted, as in the 2s bands of N, O and F, is left out, so its count can be short.", "Energies are from the valence-band top, and states are counted down to −12 eV. A shell may have gaps between its marks, so its centre is a mean and needn't be a level. Weight in a distant band can pull a mark far out, and the centre too.", "The shares of the highest filled and the lowest empty state are means over any states that are degenerate with them. Those within 0.3 eV can differ, since a flatter band nearby can outweigh that state.", "The rest of the states lies in shells that aren't named, such as most elements' outer s, or in no orbital, as between the atoms. Most metals' empty p shells aren't projected on, so their neighbours' counts and shares take in part of that weight.", "The remaining notes are on the crystal's structure and ground state.", "In a crystal of molecules, the gap in r²SCAN+rVV10 was typically 35 to 45% narrower than by G₀W₀ in our tests."], "values": {"filled_shells": {"Ni 3d": {"electrons_per_atom": 8.6, "centre_eV": -1.42, "lower_mark_eV": -5.1, "upper_mark_eV": -0.1}, "C 2p": {"electrons_per_atom": 2.6, "centre_eV": -5.43, "lower_mark_eV": -9.2, "upper_mark_eV": -2.3}, "O 2p": {"electrons_per_atom": 4.7, "centre_eV": -4.28, "lower_mark_eV": -9.0, "upper_mark_eV": -1.6}, "N 2p": {"electrons_per_atom": 3.5, "centre_eV": -4.4, "lower_mark_eV": -9.0, "upper_mark_eV": -1.6}, "H 1s": {"electrons_per_atom": 0.6, "centre_eV": -6.5, "lower_mark_eV": -10.0, "upper_mark_eV": -3.2}}, "shares_within_0.3_eV_of_the_valence_band_top_percent": {"Ni 3d": 85, "N 2p": 3, "C 2p": 3, "the rest": 9}, "shares_within_0.3_eV_of_the_conduction_band_bottom_percent": {"C 2p": 70, "N 2p": 23, "H 1s": 3, "the rest": 4}, "shares_of_the_highest_filled_state_percent": {"Ni 3d": 84, "N 2p": 4, "C 2p": 3, "the rest": 8}, "shares_of_the_lowest_empty_state_percent": {"C 2p": 70, "N 2p": 22, "H 1s": 4, "the rest": 4}}, "structure": {"cell": {"a": 4.464, "b": 10.247, "c": 10.603, "alpha": 110.41, "beta": 100.82, "gamma": 89.9}, "sites": [["Ni", "1a", 0, 0, 0], ["C", "2i", 0.0978, 0.1691, 0.1394], ["C", "2i", 0.1612, 0.6435, 0.4628], ["C", "2i", 0.1493, 0.8574, 0.4055], ["C", "2i", 0.2349, 0.0505, 0.897], ["C", "2i", 0.2617, 0.7983, 0.5171], ["C", "2i", 0.2992, 0.6435, 0.2503], ["C", "2i", 0.3213, 0.6134, 0.0106], ["C", "2i", 0.4031, 0.5686, 0.122], ["C", "2i", 0.4186, 0.5454, 0.8893], ["O", "2i", 0.4148, 0.1815, 0.452], ["N", "2i", 0.16, 0.2751, 0.2309], ["N", "2i", 0.2454, 0.5748, 0.3298], ["N", "2i", 0.2626, 0.7778, 0.2827], ["N", "2i", 0.3884, 0.0787, 0.8316], ["H", "2i", 0.0861, 0.3693, 0.5462], ["H", "2i", 0.1002, 0.1481, 0.6179], ["H", "2i", 0.1654, 0.8521, 0.6075], ["H", "2i", 0.1769, 0.6995, 0.0177], ["H", "2i", 0.2351, 0.9656, 0.4358], ["H", "2i", 0.2335, 0.4675, 0.2914], ["H", "2i", 0.2741, 0.5944, 0.5339], ["H", "2i", 0.3617, 0.8315, 0.2329], ["H", "2i", 0.3389, 0.2037, 0.37], ["H", "2i", 0.3515, 0.5811, 0.8039]], "relaxed_in": "r²SCAN+rVV10", "starting_structure": "a measured one from the Crystallography Open Database"}, "ground_state": {"method": "r²SCAN+rVV10", "program": "our DFT code", "energy_above_hull_meV_per_atom": 203, "magnetic_order": "none"}, "notes_on_the_results": {"notes": ["The remaining notes are on the crystal's structure and ground state.", "Its volume ends 5% smaller than in the measured structure from which it began. The calculation leaves out thermal and zero-point expansion."]}, "run_times": {"this_property": ["Our DFT code, r²SCAN+rVV10 single point with density of states (49 atoms, 54 k-points, 468-point k-mesh for the density of states): 96 s on 16 vCPUs (AMD EPYC)."]}}